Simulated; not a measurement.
{"formula": "Ca3Ni2Ge8", "space_group": "Cmmm", "property": "relaxed structure and formation energy", "method": {"name": "r²SCAN", "program": "dft", "known_error": "On alloys and other crystals with few anions or none in our tests, it missed measured formation enthalpies by 0.05 eV per atom and volumes by 1.5% on average. Its competing phases and elements may have used any of our builds. Put on one zero, their energies agreed within 0.13 meV per atom in nine of ten, but about one magnetic run in fifty ended in another state."}, "notes": ["A learned potential took the relaxation's first steps, and DFT finished it. No distortion of lower symmetry was looked for, except any that an order of spins or orbitals brings, so the crystal may be unstable against one.", "The hull is built from a list of measured and predicted phases of these elements, in the same method. Most of those were relaxed by a learned potential and then loosely by DFT, which in a few left the potential's cell as it was.", "In our tests the cohesive energies of 22 transition metals missed by 0.4 eV per atom on average, and a compound carries its elements' errors in proportion.", "The states at the Fermi level are averaged over about 0.1 eV.", "A label such as Ca1 counts that element's sites, in the structure's order.", "The formation energy is relative to fcc Ca, ferromagnetic fcc Ni and diamond Ge.", "Our list of phases has no other structure of this formula, so none was compared."], "structure": {"cell": {"a": 4.191, "b": 27.3, "c": 4.403}, "sites": [["Ca", "2a", 0, 0, 0], ["Ca", "4j", 0, 0.3108, 0.5], ["Ni", "4i", 0, 0.1368, 0], ["Ge", "4i", 0, 0.2227, 0], ["Ge", "4i", 0, 0.402, 0], ["Ge", "4j", 0, 0.1021, 0.5], ["Ge", "4j", 0, 0.4554, 0.5]], "relaxed_in": "r²SCAN", "before_relaxation": {"source": "a calculated one, made by putting other elements into a structure from the Materials Project or the Crystallography Open Database and relaxing it with the learned potential PET-OMat", "space_group": "Cmmm", "cell": {"a": 4.284, "b": 27.435, "c": 4.41}, "sites": [["Ca", "2a", 0, 0, 0], ["Ca", "4j", 0, 0.3105, 0.5], ["Ni", "4i", 0, 0.1378, 0], ["Ge", "4i", 0, 0.2235, 0], ["Ge", "4i", 0, 0.4006, 0], ["Ge", "4j", 0, 0.1013, 0.5], ["Ge", "4j", 0, 0.4553, 0.5]]}}, "values": {"formation_energy_eV_per_atom": -0.404, "energy_above_hull_meV_per_atom": 76, "cohesive_energy_eV_per_atom": 3.99, "band_gap_eV": 0.0, "states_at_fermi_level_per_eV_per_atom": 0.31, "unenhanced_sommerfeld_coefficient_mJ_per_K2_per_mol_of_atoms": 0.73, "density_g_per_cm3": 5.4, "volume_Å3_per_atom": 19.38, "magnetic_order": "none", "dimensions_of_bonding": 3, "is_polar": false, "nearest_neighbours_Å": {"Ni–Ge": 2.35, "Ge–Ge": 2.44, "Ca–Ge": 3.17}, "neighbours": {"Ca1": "16 Ge (8 at 3.27, 4 at 3.40 and 4 at 3.55 Å)", "Ca2": "10 Ge (6 at 3.17, 2 at 3.26 and 2 at 3.32 Å) and 4 Ni at 3.36 Å [1 more Ge at 3.95 Å]", "Ni": "5 Ge (3 at 2.35 and 2 at 2.40 Å) and 4 Ca at 3.36 Å", "Ge1": "1 Ni at 2.35 Å, 2 Ge at 2.57 Å and 6 Ca (4 at 3.17 and 2 at 3.26 Å)", "Ge2": "2 Ni at 2.35 Å (126° apart), 2 Ge at 2.64 Å and 4 Ca (2 at 3.32 and 2 at 3.40 Å) [4 more Ge at 3.04 Å]", "Ge3": "2 Ni at 2.40 Å, 2 Ge at 2.62 Å and 4 Ca (2 at 3.17 and 2 at 3.55 Å) [4 more Ge at 3.04 Å]", "Ge4": "5 Ge (1 at 2.44, 2 at 2.62 and 2 at 2.64 Å) and 4 Ca at 3.27 Å"}, "shortest_distances_of_other_pairs_Å": {"Ca–Ca": 3.92}, "lowest_mixture_of_other_formulas": [{"formula": "CaNiGe2", "space_group": "Cmcm", "share_of_atoms": 0.615, "formation_energy_eV_per_atom": -0.57, "structure_is_from": "the Materials Project"}, {"formula": "CaGe2", "space_group": "R-3m", "share_of_atoms": 0.231, "formation_energy_eV_per_atom": -0.56, "structure_is_from": "the Materials Project"}, {"formula": "Ge", "share_of_atoms": 0.154}], "energy_above_that_mixture_meV_per_atom": 76}, "notes_on_the_results": {"notes": ["No lower state came from starting with parallel or opposed spins."]}, "run_times": {"relaxation_and_ground_state": ["The learned potential PET-OMat, first guess at the structure, which DFT may not use (13 atoms): 8 s on 4 vCPUs (AMD EPYC).", "r²SCAN single point, 9 runs (13 atoms): from 14 s (140 k-points, light settings) to 38 s (140 k-points, spin-polarised, light settings) on 4 vCPUs (AMD EPYC), summing to 3.3 min.", "r²SCAN single point, 6 runs: from 16 s (13 atoms, 495 k-points) to 23 s (26 atoms, 100 k-points, spin-polarised, light settings) on 16 vCPUs (AMD EPYC), summing to 1.8 min.", "r²SCAN relaxation (13 atoms, 243 k-points, 5 steps): 14 s on 16 vCPUs (AMD EPYC).", "r²SCAN single point with band energies (13 atoms, 200 k-points, bands at 177 k-points): 25 s on 16 vCPUs (AMD EPYC).", "Together these used 53 vCPU-minutes."]}}